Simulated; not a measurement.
{"step": "Ir(cyclo[CCH2CH2CHCHCH2CH2CH])* → Ir* + cyclo[CCH2CH2CHCHCH2CH2CH]*", "face": "Ir(111)", "about": "Part of a network of reactions for the thermal atomic layer deposition of Ir on itself. The slab was cut from the crystal at rev-vdW-DF2's lattice (a = 3.859 Å), and is 11.1 Å thick, with its lowest 67% of atoms held. In rev-vdW-DF2's tests of this slab with Cl, CO and an adatom, a finer k-mesh than the energies' moved an energy of adsorption by up to 0.02 eV (1.0%), a wider cell (where the site was the same) by 0.05 eV (2.3%), and more held layers by 0.06 eV (2.9%), where the percentages are of those energies' mean size.", "method": "Plane-wave PAW DFT in our DFT code. rev-vdW-DF2 made the structures and vibrations, from starts that learned potentials proposed, and r²SCAN+rVV10, optB88-vdW and RPBE are single points on those structures. optB88-vdW is close kin to rev-vdW-DF2, so their agreement shows little, and RPBE has no dispersion, so it binds large fragments too weakly. A star marks what is adsorbed. Each fragment is alone in its cell on a clean face, where a film that grows is crowded and rough. Energies are electronic, with no zero-point energy unless they say so. The slab is Ir96, with its lowest 64 atoms held, in a cell of 1.03 nm² by 30 Å, with a dipole correction. Its k-mesh is 2×2 shifted for structures and 3×3 shifted for energies, which are extrapolated from a Gaussian smearing of 0.2 eV. Each energy had a search for lower electronic states. rev-vdW-DF2's also tested for a magnet, and the other methods have spin only where it found one. Wavenumbers are with the slab held still, so by the reduced mass the stretch of a bond to one of its atoms is too low, by up to about half where that atom is much the lighter. Reactants and products are each at their lowest found, and apart, from runs that aren't among those timed here. Atoms count as bonded within 1.22 times the sum of their covalent radii plus 0.1 Å, and hollows of different stacking aren't told apart.", "search": "The learned potential PET-MAD began 32 scans, and refined the lowest, which it also tried at 24 other places. Another learned potential climbed from 32 copies of the lowest tops. DFT tried 1 of the lowest paths, and a lower one may exist. Moves between sites and conformers are taken to be faster than the step. One calculator jumped between all these structures, which is the likely cause of any warning on its trajectory's energy.", "known_errors": ["Against 15 barriers of small molecules on Ru, Rh, Ir and NiAl, derived from measurements (three are those of functionals that match molecular beams, one of them RPBE), the mean absolute error was 0.41 eV (46% of the mean size) in rev-vdW-DF2, 0.50 (55%) in r²SCAN+rVV10, 0.35 (39%) in optB88-vdW and 0.16 (18%) in RPBE. On average rev-vdW-DF2 put the 7 from the gas 0.56 eV (77%) too low, the 5 splittings on the surface 0.29 eV (31%) too low and the 3 recombinations 0.28 eV (22%) too high. In rev-vdW-DF2, 29 differences between them of over 0.2 eV (0.87 on average) were 58% off, and 86% had the right sign. So rev-vdW-DF2 missed our pass mark (0.2 eV and 25%, with differences under 50% off and 85% right in sign). RPBE met it. Trends between faces are barely tested. No measured case had a halogen, a precursor or a large ligand, or was on Mo or a silicide.", "In all 26 whole reactions that were checked against tabulated enthalpies (of metal halides, carbonyls and RuO₄), all four methods put the way from the gaseous precursor to the film too far uphill, by a mean 1.6 to 1.9 eV a molecule (47% to 57% of the mean size). Their spread doesn't show this error, and how it's shared among the steps is unknown.", "A random 162 steps were searched again on PET-MAD alone, about three times as hard and from another seed. In rev-vdW-DF2 its top was over 0.1 eV lower (about 14% of a typical barrier) in 24, and that much higher in 11. Only 10 of the lower ones were converged saddles that lead to the products, and those were at most 0.5 eV lower.", "As a test of the program alone, VASP made r²SCAN+rVV10 single points on the same structures for 1099 steps of smaller fragments without spin. Its barriers differed from our DFT code's by a mean 0.004 eV (0.6% of their mean size), and by at most 0.03."], "outcome": "The top is a saddle that was converged on DFT's forces, with a negative curvature along its mode. DFT relaxations from its two sides gave the structures before and after it. Those could stop at 0.05 eV/Å, so either may be a shelf and no true minimum. It's the highest point of a path of several stages, not all of which DFT followed.", "top_above_the_reactants_eV": {"rev-vdW-DF2": 1.83, "r²SCAN+rVV10": 1.95, "optB88-vdW": 1.72, "RPBE": 1.99, "range": "0.27 eV, 14% of their mean size (0.23 eV without RPBE)"}, "reaction_energy_eV": {"rev-vdW-DF2": 1.13, "r²SCAN+rVV10": 1.2, "optB88-vdW": 1.15, "RPBE": 1.54, "range": "0.41 eV, 33% of their mean size (0.07 eV without RPBE)", "signs": "agree"}, "rates": {"about": "By transition-state theory, at kT/h over the highest in free energy of the top and the two sides, with no tunnelling, diffusion or count of equivalent paths. Where two fragments meet, a constant is per site, and is to be multiplied by both coverages. The adsorbate's atoms vibrate harmonically on a rigid slab, with imaginary modes and those under 50 cm⁻¹ raised to that, which understates the entropy of what is loosely bound.", "°C": [200, 300, 400], "forward": {"rev-vdW-DF2_zero_point_change_to_the_top_eV": -0.1, "rev-vdW-DF2_prefactor_over_the_top_at_300_°C_per_s": "2.1e+13", "log10_rate_constant_per_s": {"rev-vdW-DF2": [-5.1, -1.8, 0.5], "r²SCAN+rVV10": [-6.4, -2.9, -0.4], "optB88-vdW": [-4.0, -0.9, 1.3], "RPBE": [-6.8, -3.2, -0.7], "range": [2.8, 2.3, 2.0], "range_without_RPBE": [2.4, 2.0, 1.7]}}, "backward": {"rev-vdW-DF2_zero_point_change_to_the_top_eV": -0.06, "rev-vdW-DF2_prefactor_over_the_top_at_300_°C_per_s": "2.8e+13", "log10_rate_constant_per_s": {"rev-vdW-DF2": [6.6, 7.9, 8.8], "r²SCAN+rVV10": [6.1, 7.4, 8.4], "optB88-vdW": [7.9, 8.9, 9.7], "RPBE": [9.2, 10.0, 10.6], "range": [3.1, 2.6, 2.2], "range_without_RPBE": [1.8, 1.5, 1.3]}}}, "in_rev-vdW-DF2": {"apart": {"Ir(cyclo[CCH2CH2CHCHCH2CH2CH])*": "Ir to 3 Ir; C to 1 Ir (×2)", "Ir*": "Ir to 3 Ir", "cyclo[CCH2CH2CHCHCH2CH2CH]*": "C to 2 Ir; C to 1 Ir (×3)"}, "along_the_path": {"before": {"eV_against_the_top_on_the_structures_mesh": -0.54, "parting_Ir1–C11_Å": 2.18, "bonded": "Ir to 3 Ir; C to 1 Ir (×2); H to 1 Ir"}, "top": {"eV_against_the_top_on_the_structures_mesh": 0.0, "parting_Ir1–C11_Å": 2.68, "bonded": "Ir to 3 Ir; C to 2 Ir; C to 1 Ir"}, "after": {"eV_against_the_top_on_the_structures_mesh": -0.09, "parting_Ir1–C11_Å": 3.55, "bonded": "Ir to 3 Ir; C to 2 Ir; C to 1 Ir"}}, "at_the_top": {"bonds_to_the_slab_Å": {"Ir1–Ir(s)": [2.4, 2.52, 2.62], "C2–Ir(s)": [2.04, 2.25], "C3–Ir(s)": [2.13]}, "own_bonds_Å": {"C2–C3": 1.5, "C3–C5": 1.53, "C5–C8": 1.55, "C8–C11": 1.51, "C11–C13": 1.36, "C13–C15": 1.5, "C2–C18": 1.53, "C15–C18": 1.55}, "bader_charge_e": -0.16, "bader_charges_e": {"Ir1": -0.04, "C2": -0.21, "C3": -0.08, "C5": 0.03, "C8": 0.04, "C11": -0.07, "C13": -0.05, "C15": 0.02, "C18": 0.04}, "work_function_eV": {"clean": 5.75, "with_it": 4.12}, "d_band_centre_of_the_bonded_atoms_when_clean_eV": -2.13, "largest_move_of_a_slab_atom_Å": 0.23, "wavenumbers_cm-1": "52i 56 71 87 119 153 167 207 216 234 257 277 308 388 433 469 516 595 644 681 724 769 816 831 874 892 940 953 982 989 1015 1065 1092 1157 1174 1190 1214 1231 1262 1273 1282 1305 1323 1327 1343 1366 1401 1429 1580 2517 2708 2886 2893 2897 2928 2938 2960 2964 2982 2993", "structure_Å": "Ir1 0.00 0.00 1.92; C2 -1.99 4.40 1.75; C3 -3.27 3.68 2.07; H4 -3.95 4.32 2.67; C5 -3.22 2.28 2.70; H6 -2.79 1.53 1.97; H7 -4.27 1.96 2.83; C8 -2.44 2.01 4.00; H9 -2.46 2.91 4.64; H10 -2.99 1.24 4.56; C11 -1.01 1.54 3.88; H12 -0.78 0.56 4.34; C13 0.06 2.29 3.50; H14 1.05 1.83 3.61; C15 0.16 3.75 3.14; H16 0.78 4.20 3.94; H17 0.83 3.81 2.24; C18 -1.02 4.71 2.89; H19 -1.61 4.84 3.82; H20 -0.55 5.69 2.69; Ir(s) -1.30 -1.14 0.09; Ir(s) 0.13 1.42 -0.01; Ir(s) 1.54 -1.14 0.13; Ir(s) -1.23 3.65 0.01; Ir(s) -2.57 5.94 0.22; Ir(s) -4.02 3.61 0.08"}}, "run_times": ["a search for a fragment's poses with the learned potential PET-MAD (116 atoms): 999 s on 16 vCPUs (AMD EPYC).", "a search for a step's saddles with the learned potential PET-MAD (116 atoms): 2,913 s on 16 vCPUs (AMD EPYC).", "rev-vdW-DF2 search for a saddle and its ends in our DFT code, with the learned potential PET-MAD choosing the steps (116 atoms): 1,002 s on 16 vCPUs (AMD EPYC).", "rev-vdW-DF2 relaxation of a slab in our DFT code (96 atoms): 58 s on 16 vCPUs (AMD EPYC).", "rev-vdW-DF2 single point on a slab in our DFT code, with a search for lower electronic states, 3 runs (96 to 116 atoms): 37 to 675 s each on 16 vCPUs (AMD EPYC).", "r²SCAN+rVV10 single point on a slab in our DFT code, with a search for lower electronic states, 2 runs (96 to 116 atoms): 276 to 282 s each on 16 vCPUs (AMD EPYC).", "optB88-vdW single point on a slab in our DFT code, with a search for lower electronic states, 2 runs (96 to 116 atoms): 70 to 119 s each on 16 vCPUs (AMD EPYC).", "RPBE single point on a slab in our DFT code, with a search for lower electronic states, 2 runs (96 to 116 atoms): 52 to 80 s each on 16 vCPUs (AMD EPYC).", "searches for saddles and their ends with a learned potential, and not DFT (116 atoms): 33 s on one shared H100.", "rev-vdW-DF2 force constants of an adsorbate by finite differences in our DFT code, 4 runs (116 atoms): 814 to 1,035 s each on 16 vCPUs (AMD EPYC)."]}